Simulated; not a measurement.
{"formula": "KReOBr4", "space_group": "C2/m", "property": "magnetic ground state among collinear orders", "method": {"name": "r²SCAN+rVV10", "program": "dft", "known_error": "On oxides and halides that come out as metals without a U in our tests, it told rightly whether a magnet has a net moment or is an antiferromagnet in 25 of 44, and gave moments to 32 of 38 that have no magnetic order. Its competing phases and elements may have used any of our builds. Put on one zero, their energies agreed within 0.13 meV per atom in nine of ten, but about one magnetic run in fifty ended in another state."}, "notes": ["The moments are spins alone, and a site's is that within a sphere whose radius is about 0.4 of its atom's shortest bond. That holds only a third to three quarters of a 4d or 5d ion's spin.", "A label such as Br1 counts that element's sites, in the structure's order.", "The values with spin–orbit coupling rest on a further run, with no atom moved and the spins started along c. All the others leave it out.", "Without a U, r²SCAN+rVV10 can turn an insulating oxide or halide with moments into a metal.", "The magnetic orders were compared without spin–orbit coupling, which is strong on Re, and can change which is lowest.", "r²SCAN+rVV10 can give a metal moments that are too large, or that the real one lacks, and can choose the wrong order."], "caution": "Some of these results are doubtful; see the notes after them.", "structure": {"cell": {"a": 13.196, "b": 3.758, "c": 7.596, "beta": 107.45}, "sites": [["K", "2a", 0, 0, 0], ["Re", "2d", 0, 0.5, 0.5], ["O", "2c", 0, 0, 0.5], ["Br", "4i", 0.3555, 0, 0.1954], ["Br", "4i", 0.3609, 0, 0.6629]], "relaxed_in": "r²SCAN+rVV10", "starting_structure": "a calculated one, made by putting other elements into a structure from the Materials Project or the Crystallography Open Database and relaxing it with the learned potential PET-OMat"}, "values": {"magnetic_order": "antiferromagnetic", "kind_of_order_is_decided_in_this_method": true, "net_moment_μB_per_formula_unit": 0.0, "site_moments_μB": {"Re": [0.78, -0.78], "O": [0.03, -0.03], "Br1": [0.06, -0.06], "Br2": [0.07, -0.07]}, "with_spin_orbit": {"sizes_of_spin_moments_μB": {"Re": 0.75}}, "without_it_on_the_same_k_points": {"sizes_of_spin_moments_μB": {"Re": 0.78}}, "list_of_orders": [{"order": "the ground state's order (spins opposed in none of the Re–Re pairs at 3.76 Å, all at 6.87 Å and all at 7.61 Å)", "energy_meV_per_magnetic_atom": -8.9}, {"order": "spins opposed in none of the Re–Re pairs at 3.76 Å, all at 6.87 Å and half at 7.61 Å", "energy_meV_per_magnetic_atom": -7.3}, {"order": "spins opposed in none of the Re–Re pairs at 3.76 Å, half at 6.87 Å and all at 7.61 Å", "energy_meV_per_magnetic_atom": -6.7}, {"order": "spins opposed in none of the Re–Re pairs at 3.76 Å, half at 6.87 Å and half at 7.61 Å", "energy_meV_per_magnetic_atom": -5.1}, {"order": "parallel spins", "energy_meV_per_magnetic_atom": 0}, {"order": "spins opposed in all of the Re–Re pairs at 3.76 Å, half at 6.87 Å and all at 7.61 Å (0.5 μB on Re)", "energy_meV_per_magnetic_atom": 125}]}, "ground_state": {"method": "r²SCAN+rVV10", "program": "dft", "energy_above_hull_meV_per_atom": 18}, "notes_on_the_results": {"notes": ["By their coarse meshes of k-points, the list's energies can be several meV off.", "Spins are parallel out to 3.76 Å, and opposed in all of the Re–Re pairs at 6.86 Å and in none at 7.52 Å. The pairs that O bridges at over 140° are Re–O–Re at 3.76 Å (180°), all parallel.", "This is the lowest state found from 14 collinear starts. The list's distances and energies, per Re, are from rougher runs with fewer k-points, on the structure relaxed from parallel spins. With the two compared states relaxed and with the full k-points, this state lies 8.5 meV per Re below parallel spins. The list leaves out further states, from −4.4 up."]}}